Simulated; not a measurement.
{"title": "Cl* + H* → HCl(g), at neighbouring atoms of two dimers in one row (Ge–Cl and Si–H) on Ge(001)-2×1", "sort": "recombinative desorption", "process": "epitaxy on Ge from the vapour, or its doping, pretreatment or contamination", "equation": "Cl* + H* → HCl(g)", "surface": "Ge(001)-2×1: rows of dimers, eight to a cell. It is clean but for the reacting site. The site is neighbouring atoms of two dimers in one row (Ge and Si), of which the first bears Cl and the second H. In the equation, * marks a group on the surface.", "series": [{"series": "recombinative desorption, as the site's atoms change (reaction: Cl* + H* → HCl(g); crystal: Ge; face: (001)-2×1; cover of the other sites: none; site: neighbouring atoms of two dimers in one row)", "what_changes": "the site's atoms", "here": "at neighbouring atoms of two dimers in one row (Ge–Cl and Si–H)"}, {"series": "recombinative desorption, as the reaction changes (crystal: Ge; face: (001)-2×1; cover of the other sites: none; site: neighbouring atoms of two dimers in one row; site's atoms: Ge and Si)", "what_changes": "the reaction", "here": "Cl* + H* → HCl(g), at neighbouring atoms of two dimers in one row (Ge–Cl and Si–H)"}, {"series": "recombinative desorption, as the site changes (reaction: Cl* + H* → HCl(g); crystal: Ge; face: (001)-2×1; cover of the other sites: none; site's atoms: Ge and Si)", "what_changes": "the site", "here": "at neighbouring atoms of two dimers in one row (Ge–Cl and Si–H)"}, {"series": "recombinative desorption, as the cover of the other sites changes (reaction: Cl* + H* → HCl(g); crystal: Ge; face: (001)-2×1; at neighbouring atoms of two dimers in one row (Ge–Cl and Si–H))", "what_changes": "the cover of the other sites", "here": "none"}], "method": {"slab": "The slab has 7 atomic layers, and was built at the bulk's r²SCAN+rVV10 lattice constants. Its lowest two layers are held, as is the underside's ending of H. The top's reconstruction and cover were chosen, and weren't tested against others. For this record DFT relaxed all but the 64 held atoms of the slab's 146 (Ge₁₁₁SiH₃₃Cl), in a periodic cell of 16.00 by 16.00 Å at 90° (2.56 nm²) that is 25 Å high.", "dft": "Plane-wave PAW DFT in our DFT code, with a cutoff of 510 eV (around which the plane waves fade out), the single k-point (0.25, 0.25), Gaussian smearing of 0.02 eV and a dipole correction. Each gas is one molecule in a box, at the same cutoff. Structures were converged on r²SCAN+rVV10's own forces, to 0.03 eV/Å unless a doubt says otherwise, by our optimiser, in which a learned potential only chooses the next point. Each energy is then a single point with a search for lower electronic states, magnetic ones included. The values in HSE06-D3(BJ), rev-vdW-DF2 and RPBE are such single points on r²SCAN+rVV10's structures, and not those methods' own minima or saddles. RPBE has no dispersion term, so can put a state that dispersion binds, as it does a large adsorbed molecule, far too high.", "search": "Paths were searched with the potential PET-MAD (PET-MAD-S 1.6, learned from r²SCAN without spin), with D3(BJ) added. From 1 choice of reacting atoms it relaxed 80 poses with the bonds half made, tried to climb from 1 of them to saddles, and drove the bonds from 10 other starts, and found 10 paths, repeats included. One of the lowest paths was then tried in DFT. A lower path, or another reaction altogether, may exist.", "zero_point_terms": "They are harmonic, from the vibrations of 9 atoms at and around the reacting bonds, with all the others held. Each is for r²SCAN+rVV10's own states, and needn't suit a method whose value is between others."}, "known_errors": ["This sort of step missed our check against measurements. Against 6 measured barriers to the desorption of H₂ from Si, Ge and diamond, and of HCl and HBr from Ge, with zero-point terms added and the lowest of our mechanisms for each, r²SCAN+rVV10 was off by 0.33 eV on average (15% of their mean size), and too high in 4. On the same structures the error was 0.34 eV (15%) in HSE06-D3(BJ), 0.43 eV (19%) in rev-vdW-DF2, 0.49 eV (21%) in RPBE. Of 8 differences over 0.3 eV between those cases, r²SCAN+rVV10 had the right sign in 8, and was off by 0.63 eV (39%) on average. Most of the references rest on desorption peaks with an assumed prefactor, and are uncertain by about 15%. The largest misses, on diamond, are each for one mechanism. ", "In 94 random steps of this kind, a second search with two to four times the tries found a path more than 0.1 eV lower, or one with no barrier, in 6, where barriers averaged 1.0 eV. Six slower ones hadn't ended, and neither search can find a mechanism that wasn't among its routes.", "On our structures, mostly of non-metals, VASP's single points repeated 133 of r²SCAN+rVV10's barriers to 0.008 eV on average (1% of their mean size), and 159 reaction energies to 0.012 eV (1%). A finer k-mesh moved such values by under 0.01 eV on average (under 1%), and by 0.17 eV at most.", "Energies are electronic ones, extrapolated to no smearing, with no zero-point, thermal or entropy terms and no spin–orbit coupling. They hold for this slab and coverage, and the slab's size wasn't varied for this case."], "reacting_bonds": {"site_and_mechanism": "the two groups join and leave", "bonds_to_form": ["Cl146–H145"], "bonds_to_break": ["Si15–H145"], "bonds_free_to_break_or_stay": ["Ge11–Cl146"]}, "outcome": "No saddle was found. The atoms were dragged into the product's bonding, and fell out of it when they were let go. So as far as it was followed, the step needs only the rise to the products apart. The rest of the way to the gas wasn't calculated.", "values": [{"quantity": "rise with no saddle", "definition": "The energy of the products apart less that of the surface before the step. r²SCAN+rVV10 found no saddle on the way. The other methods didn't test for one.", "eV": {"r²SCAN+rVV10": 2.14, "HSE06-D3(BJ)": 2.06, "rev-vdW-DF2": 1.83, "RPBE": 1.51}, "agreement": "The slab's 3 methods with dispersion span 0.31 eV, or 14% of r²SCAN+rVV10's value.", "zero_point_term_to_add_eV": {"r²SCAN+rVV10": -0.07}}, {"quantity": "reaction energy", "definition": "The energy of the products apart less that of the surface before the step. It's negative where the step releases energy. The surface after is the lowest of 3 relaxed forms.", "eV": {"r²SCAN+rVV10": 2.14, "HSE06-D3(BJ)": 2.06, "rev-vdW-DF2": 1.83, "RPBE": 1.51}, "agreement": "The slab's 3 methods with dispersion agree on the sign, and span 0.31 eV, or 14% of r²SCAN+rVV10's value. RPBE, without dispersion, has the same sign as r²SCAN+rVV10.", "zero_point_term_to_add_eV": {"r²SCAN+rVV10": -0.07}}], "states": {"about": "All of these are r²SCAN+rVV10's, unless a key names another method. An atom's number is its place in the cell, and a bonded neighbour is any atom within about 1.3 times the sum of the covalent radii, which at a saddle can be a mere contact. Energies count from the surface before the step, with any arriving gas far away. Stiff vibrations are the harmonic ones above 1300 cm⁻¹, of the atoms around the reacting bonds alone. Bader's charges are left out where their basins were doubtful, and on a slab with covalent bonds between like atoms, where their signs can mislead. Löwdin's are on another scale, and are too positive by the electrons that their orbitals miss, as their mean shows. A slab's gap and edges are those of the whole thin slab at its k-points, surface states and underside included, so they aren't the material's own. Those points omit Γ, so they can overstate even the slab's gap, and serve only to compare states. Where a molecule has no bound empty level, its LUMO is a state of its box. The dipole is the whole cell's, and is positive where its positive end is on top.", "in_order": [{"state": "the surface before the step", "is": "a minimum", "energy_eV": 0.0, "lengths_Å": {"Cl146–H145": 4.08, "Si15–H145": 1.49, "Ge11–Cl146": 2.21}, "stiff_vibrations_per_cm": [2170], "bonded_neighbours_Å": {"Ge11": "Cl146 2.21, Ge27 2.47, Ge23 2.47, Ge12 2.59", "Si15": "H145 1.49, Ge31 2.40, Ge27 2.40, Ge16 2.46", "H145": "Si15 1.49", "Cl146": "Ge11 2.21"}, "loewdin_charges_e": {"Ge11": 0.29, "Si15": 0.23, "H145": -0.03, "Cl146": -0.29, "mean of all atoms": 0.03}, "gap_eV": {"r²SCAN+rVV10": 0.73, "HSE06-D3(BJ)": 1.07}, "band_edges_from_the_vacuum_eV": {"r²SCAN+rVV10": {"highest_filled": -5.29, "lowest_empty": -4.56}, "HSE06-D3(BJ)": {"highest_filled": -5.4, "lowest_empty": -4.32}}, "dipole_e_Å": -0.32}, {"state": "the path's start", "is": "a minimum", "energy_eV": 0.0, "lengths_Å": {"Cl146–H145": 4.08, "Si15–H145": 1.49, "Ge11–Cl146": 2.21}}, {"state": "the path's end", "is": "no minimum, but the point to which the atoms were dragged", "energy_eV": 2.09, "lengths_Å": {"Cl146–H145": 1.29, "Si15–H145": 3.3, "Ge11–Cl146": 4.19}}, {"state": "the surface after the step", "is": "a minimum", "bonded_neighbours_Å": {"Ge11": "Ge12 2.53, Ge23 2.53, Ge27 2.54", "Si15": "Ge27 2.38, Ge31 2.38, Ge16 2.46"}, "loewdin_charges_e": {"Ge11": -0.08, "Si15": 0.27, "mean of all atoms": 0.03}, "gap_eV": {"r²SCAN+rVV10": 0.7, "HSE06-D3(BJ)": 1.05}, "band_edges_from_the_vacuum_eV": {"r²SCAN+rVV10": {"highest_filled": -5.14, "lowest_empty": -4.44}, "HSE06-D3(BJ)": {"highest_filled": -5.23, "lowest_empty": -4.18}}, "dipole_e_Å": -0.11}, {"state": "the leaving gas", "is": "a molecule of HCl", "lengths_Å": {"Cl146–H145": 1.28}, "stiff_vibrations_per_cm": [2975], "bonded_neighbours_Å": {"H145": "Cl146 1.28", "Cl146": "H145 1.28"}, "loewdin_charges_e": {"H145": 0.28, "Cl146": -0.19, "mean of all atoms": 0.05}, "homo_lumo_gap_eV": {"r²SCAN+rVV10": 7.77, "HSE06-D3(BJ)": 8.29}}]}, "structures": {"about": "Positions in Å of the reacting groups and the atoms that hold them, with the vacuum along +z. The slab is periodic in its plane, so two bonded atoms may be printed a cell apart. The minima and saddles are r²SCAN+rVV10's.", "the path's start": "Ge11 8.84 7.98 15.31; Ge12 11.38 8.00 15.80; Si15 8.75 11.99 15.23; Ge16 11.18 11.98 14.87; Ge23 8.11 5.93 14.14; Ge27 8.08 9.99 14.09; Ge31 8.06 13.97 14.06; H145 8.44 12.03 16.69; Cl146 7.82 8.03 17.27", "the surface after the step": "Ge11 8.62 8.02 15.74; Ge12 11.02 8.00 14.92; Si15 9.00 12.00 14.82; Ge16 11.30 12.00 15.70; Ge23 8.09 6.14 14.13; Ge27 8.09 9.91 14.14; Ge31 8.09 14.09 14.14"}, "run_times": ["relaxations with the learned potential PET-MAD and D3(BJ) (146 atoms): 45 s on 8 vCPUs (AMD EPYC).", "r²SCAN+rVV10 relaxation in our DFT code, with the learned potential PET-MAD choosing the steps, 9 runs (144 to 148 atoms): 102 to 475 s each on 16 vCPUs (AMD EPYC, Intel Xeon).", "r²SCAN+rVV10 single point in our DFT code, with a search for lower electronic states, 10 runs (144 to 146 atoms): 297 to 1,691 s each on 16 vCPUs (AMD EPYC, AMD EPYC 9755, Intel Xeon).", "search for the step's paths with the learned potential PET-MAD and D3(BJ) (146 atoms): 624 s on 16 vCPUs (AMD EPYC).", "r²SCAN+rVV10 search for saddles and their ends in our DFT code, with the learned potential PET-MAD choosing the steps (146 atoms): 5,411 s on 16 vCPUs (AMD EPYC).", "r²SCAN+rVV10 relaxation of a molecule in our DFT code, with the learned potential PET-MAD choosing the steps (2 atoms): 19 s on 8 vCPUs (AMD EPYC 9755).", "r²SCAN+rVV10 single point of a molecule in our DFT code, with a search for lower electronic states (2 atoms): 25 s on 8 vCPUs (Intel Xeon).", "rev-vdW-DF2 single point of a molecule in our DFT code, with a search for lower electronic states (2 atoms): 19 s on 8 vCPUs (AMD EPYC 9755).", "RPBE single point of a molecule in our DFT code, with a search for lower electronic states (2 atoms): 11 s on 8 vCPUs (Intel Xeon).", "HSE06-D3(BJ) single point of a molecule in our DFT code, with a search for lower electronic states (2 atoms): 19 s on 8 vCPUs (Intel Xeon).", "rev-vdW-DF2 single point in our DFT code, with a search for lower electronic states, 2 runs (144 to 146 atoms): 207 to 366 s each on 16 vCPUs (AMD EPYC, Intel Xeon).", "RPBE single point in our DFT code, with a search for lower electronic states, 2 runs (144 to 146 atoms): 193 to 334 s each on 16 vCPUs (AMD EPYC 9755, Intel Xeon).", "a run of our DFT code that needed more memory, 2 runs (144 to 146 atoms): 435 to 635 s each on 16 vCPUs (AMD EPYC, Intel Xeon).", "HSE06-D3(BJ) single point in our DFT code, with a search for lower electronic states, 2 runs (144 to 146 atoms): 1,502 to 1,886 s each on 32 vCPUs (AMD EPYC 9755).", "r²SCAN+rVV10 force constants by finite differences in our DFT code, 2 runs (144 to 146 atoms): 890 to 1,792 s each on 16 vCPUs (AMD EPYC).", "r²SCAN+rVV10 force constants by finite differences in our DFT code (2 atoms): 53 s on 8 vCPUs (AMD EPYC 9755)."]}